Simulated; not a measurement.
{"formula": "K2AuP", "space_group": "Cmcm", "property": "band gap", "method": {"name": "HSE06, without phonons or spin–orbit coupling, but for the values that name the coupling", "program": "dft", "known_error": "In our tests on 150 semiconductors to which it gave 1 to 4 eV, HSE06 missed the measured gap by 0.3 eV on average, and was up to about 1 eV too narrow in ionic ones."}, "notes": ["The change that spin–orbit coupling makes to the gap is from HSE06 made self-consistent with it.", "In our tests on 16 gaps under 4 eV, HSE06 with the coupling was 0.2 eV narrower than measured on average, and it can be 1 eV narrower in an ionic crystal.", "Coordinates of k are in the reciprocal axes of the conventional cell."], "values": {"band_gap_eV": 1.49, "gap_type": "direct", "valence_top_at": "Γ", "conduction_bottom_at": "Γ", "least_direct_gap_eV": 1.49, "band_gap_with_spin_orbit_eV": 1.4, "least_direct_gap_with_spin_orbit_eV": 1.4}, "structure": {"cell": {"a": 9.68, "b": 7.396, "c": 6.086}, "sites": [["K", "8g", 0.1716, 0.3541, 0.25], ["Au", "4a", 0, 0, 0], ["P", "4c", 0, 0.7485, 0.25]], "relaxed_in": "r²SCAN+rVV10", "starting_structure": "a measured one from the Crystallography Open Database"}, "ground_state": {"method": "r²SCAN+rVV10", "program": "dft", "energy_above_hull_meV_per_atom": 0, "band_gap_eV": 1.11, "band_gap_with_spin_orbit_eV": 1.01, "magnetic_order": "none"}, "notes_on_the_results": {"notes": ["The valence bands are as high at the zone-boundary point k = (1, 0, 0), to within 0.01 eV."]}, "run_times": {"this_property": ["HSE06 single point with band energies, 2 runs (8 atoms): 7 s (3×3×3 k-mesh, bands at 1 k-point) and 24 s (105 k-points, bands at 3 k-points) on 16 vCPUs (AMD EPYC).", "HSE06+SOC single point with band energies (8 atoms, 3×3×3 k-mesh, bands at 1 k-point): 61 s on 16 vCPUs (AMD EPYC).", "Together these used 25 vCPU-minutes."]}}